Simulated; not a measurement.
{"material": "amorphous SiO₂/largely crystalline HfO₂ with an oxide layer of 75% Lu and 25% Ge", "family": "dipole layers between amorphous silica and largely crystalline hafnia", "design": {"dopant": "Ge", "codopant": "Lu", "share": 75}, "added_cations_1e14_per_cm2": {"Ge": 1.81, "Lu": 5.44}, "method": "Learned potentials made this structure. NEP89 quenched the two films, and PET-MAD relaxed them, and then, with every mass set to 25 u, melted the middle of the stack at 5000 K, held it at 3200 K for 4.5 ps, cooled it to 1400 K in 9 ps and then to 100 K, and relaxed it. r²SCAN at 500 eV (PAW, Γ point, dipole correction) then relaxed it for up to 12 steps, towards 0.12 eV/Å. Atoms tagged 0 stayed where the potentials put them, and those tagged 2 moved as one body. The undoped stacks' and crystalline oxides' values were calculated beforehand in the DFT code, with the same PAW files. A threshold shift is the vacuum step of a blank, which is the same stack with a layer of HfO₂, less this stack's.", "check_against_measurements": "This method missed its check: for six elements, differences between mean shifts were 0.32 V off, where 0.25 was allowed and predicting no change gives 0.44. That supports a large change's direction, and not its size. The other quantities are unchecked. No measured shift was compared for Ge. No measured shift was compared for Lu.", "limits": "There is no silicon channel, gate metal or fixed charge, and the layer was put at the interface by hand. The potentials have no explicit long-range electrostatics. PET-MAD's energies favour large dipoles more than r²SCAN's do, so it probably exaggerates differences between layers. The slab's free faces can set its gap. The melt's height is fixed by an assumed volume for each oxide, which the added thickness mostly repeats.", "note": "This is one small glass. Its step scatters from glass to glass by 0.6 to 1.2 V, depending on the layer, so only the mean of many is a prediction. A state's shares are as the DFT code divides it among the atoms, and another division would give other shares.", "zero_of_the_shifts": "The blank only adds HfO₂ to HfO₂, which should shift nothing, yet its vacuum step lies 0.26 ± 0.05 V from that of the stack with no layer, for an unknown cause. So the zero of these shifts is unsure by about that much, and those from the blank were mostly more negative than the measured ones. This layer's mean shift is negative from the blank and positive from the stack with no layer, so the calculation doesn't show which way it moves a threshold.", "threshold_shift_of_all_cells_V": {"mean": -0.256, "standard_error": 0.082, "cells": 127, "mean_from_the_stack_with_no_layer": 0.015}, "r2SCAN": {"vacuum_step_hafnia_less_silica_eV": -1.181, "slab_gap_eV": 3.738, "highest_filled_state_shares": {"O": 0.96, "Si": 0.0, "Hf": 0.04, "Ge": 0.0, "Lu": 0.0}, "lowest_empty_state_shares": {"O": 0.57, "Si": 0.02, "Hf": 0.22, "Ge": 0.13, "Lu": 0.06}, "threshold_shift_V": -0.32, "largest_force_left_eV_per_angstrom": 0.042, "dopants": {"Ge": {"effective_coordination_number": 3.97, "oxygen_bond_angstrom": 1.763, "share_of_its_oxygens_on_Si": 0.14, "share_of_its_oxygens_on_Hf": 0.43}, "Lu": {"effective_coordination_number": 5.71, "oxygen_bond_angstrom": 2.245, "share_of_its_oxygens_on_Si": 0.46, "share_of_its_oxygens_on_Hf": 0.54}}, "Si_O_Si_bridges": 41, "oxygens_on_one_Si": 14, "O_O_bonds": 0}, "structure_from_the_learned_potentials": {"cell_angstrom": [10.5, 10.5, 29.0], "elements": "O Si O O O O Si O O O Si O O O Si O O Si O Si O Si O O O Si O Si Si O Si Si O O O O Si O O O O O Si O O O O O Si Si Si Si O O O O O O O O Si O O Si Si Si O O Si O Si O O Hf O Hf Hf Hf Hf O Hf O Hf Hf O O Hf O Hf O Hf O Hf O O Hf O O O Hf O Hf O O O O O O O O O O Hf O O O O O O O O O O O Hf Hf Hf O Hf O O Hf O O O O Hf O Hf O Hf O O O Ge O O Lu O O Lu Ge Lu O Lu O O O O Lu O Lu O O O", "tags": "010100001001101001000101011101000010001111011110110101011011111010010011112211221221121212112222111112212221122121222111122212211112121112222121111111111111111111111", "positions_angstrom": [[2.121, 7.28, 5.279], [6.443, 9.191, 9.907], [10.264, 1.556, 8.014], [1.81, 0.99, 12.035], [2.691, 8.242, 7.768], [8.355, 8.876, 6.834], [4.831, 10.38, 6.163], [0.05, 10.174, 6.053], [5.448, 2.349, 11.647], [6.27, 8.581, 8.401], [0.687, 0.964, 6.79], [2.405, 8.999, 11.233], [1.484, 2.579, 9.924], [10.127, 7.461, 5.65], [1.107, 8.067, 11.363], [0.096, 8.623, 8.066], [5.405, 4.219, 6.429], [6.049, 5.025, 9.94], [1.073, 3.748, 7.619], [0.381, 2.865, 8.773], [3.674, 9.359, 5.584], [8.337, 3.386, 10.503], [3.021, 3.514, 5.756], [1.641, 2.715, 15.086], [0.8, 4.905, 5.295], [7.529, 2.936, 15.986], [8.374, 4.404, 11.798], [5.264, 0.644, 15.688], [0.868, 6.426, 5.863], [6.988, 3.726, 9.647], [1.425, 3.586, 6.044], [3.498, 0.993, 8.385], [4.831, 1.484, 5.689], [4.603, 10.494, 7.755], [6.283, 0.334, 10.077], [6.742, 6.724, 6.672], [9.913, 8.779, 6.604], [4.023, 2.496, 7.987], [3.399, 0.628, 9.985], [3.005, 3.284, 12.004], [6.751, 6.255, 12.957], [9.074, 6.946, 11.854], [6.857, 8.356, 6.916], [4.948, 4.793, 11.094], [4.847, 4.123, 13.667], [9.626, 3.55, 9.549], [7.088, 6.179, 10.388], [1.055, 6.288, 7.481], [4.583, 3.614, 12.14], [7.826, 5.937, 11.809], [1.317, 7.613, 8.371], [8.831, 8.57, 11.739], [0.813, 2.128, 5.64], [10.354, 9.088, 11.519], [2.126, 0.716, 7.533], [3.887, 10.364, 12.783], [3.883, 1.362, 15.344], [6.137, 9.443, 5.92], [8.095, 1.918, 11.127], [1.203, 7.229, 9.962], [3.011, 10.469, 11.425], [0.379, 3.132, 12.327], [1.141, 7.177, 12.761], [5.452, 5.758, 7.042], [6.615, 1.247, 11.385], [3.242, 7.932, 6.251], [4.287, 6.706, 6.435], [5.422, 8.547, 10.951], [4.372, 2.923, 6.444], [5.309, 5.519, 8.649], [1.632, 2.582, 11.535], [7.988, 8.942, 10.424], [8.644, 2.405, 14.901], [6.357, 8.506, 16.777], [2.632, 3.332, 21.7], [4.382, 4.746, 22.186], [5.694, 5.748, 14.565], [9.569, 3.531, 19.332], [4.382, 9.993, 22.199], [6.136, 5.858, 21.906], [4.83, 5.902, 18.153], [9.63, 3.328, 21.704], [0.882, 4.743, 22.186], [2.604, 8.295, 19.648], [4.38, 2.165, 20.196], [2.631, 0.606, 21.903], [9.937, 8.593, 19.529], [4.38, 8.619, 23.671], [3.086, 7.464, 15.775], [7.878, 3.37, 23.658], [4.424, 0.784, 18.811], [4.511, 4.627, 20.033], [9.632, 2.077, 23.288], [2.631, 8.58, 21.716], [4.378, 3.374, 23.657], [0.883, 9.991, 22.199], [6.471, 1.269, 19.04], [0.922, 7.069, 20.007], [9.78, 1.651, 19.149], [0.904, 5.966, 18.349], [8.256, 9.726, 19.732], [7.884, 4.744, 22.189], [0.881, 6.178, 23.716], [10.236, 9.778, 17.674], [4.382, 0.935, 23.716], [6.129, 3.333, 21.702], [6.129, 8.581, 21.716], [0.907, 4.318, 19.914], [6.686, 6.745, 17.917], [0.882, 0.933, 23.718], [0.884, 3.372, 23.656], [8.033, 2.677, 17.513], [2.632, 7.324, 23.295], [2.943, 2.038, 18.075], [7.887, 6.177, 23.719], [9.632, 0.6, 21.908], [6.134, 0.606, 21.905], [9.664, 5.47, 14.529], [8.152, 8.978, 13.138], [3.982, 6.973, 19.549], [0.996, 9.694, 20.058], [9.633, 5.856, 21.901], [9.63, 8.577, 21.714], [4.382, 6.179, 23.715], [6.114, 3.217, 19.578], [7.88, 9.991, 22.201], [6.132, 2.081, 23.286], [6.994, 7.253, 15.426], [2.876, 3.456, 19.574], [7.82, 4.282, 19.965], [5.255, 3.788, 17.848], [2.633, 2.082, 23.285], [7.83, 9.992, 16.644], [2.63, 5.858, 21.901], [9.964, 4.635, 17.647], [5.153, 10.435, 17.147], [8.328, 0.61, 18.291], [7.882, 0.932, 23.721], [9.633, 7.324, 23.295], [0.882, 8.619, 23.671], [6.134, 7.327, 23.297], [9.636, 7.133, 18.137], [7.877, 8.618, 23.672], [4.006, 9.79, 19.919], [0.341, 6.732, 14.272], [4.44, 7.406, 14.229], [2.616, 4.76, 17.982], [8.523, 6.098, 16.587], [5.876, 9.827, 14.953], [10.366, 0.154, 14.868], [8.093, 0.178, 14.443], [0.249, 9.395, 16.048], [2.108, 0.722, 14.312], [7.13, 4.494, 15.701], [10.353, 3.471, 14.262], [1.969, 7.575, 17.671], [4.503, 7.881, 17.12], [4.249, 5.537, 16.106], [6.704, 0.449, 12.771], [5.594, 8.896, 12.967], [6.374, 1.822, 15.63], [3.32, 3.417, 16.282], [1.997, 9.27, 15.498], [1.678, 6.128, 15.24], [10.022, 7.89, 15.392]]}, "structure_after_r2SCAN": {"cell_angstrom": [10.5, 10.5, 29.0], "elements": "O Si O O O O Si O O O Si O O O Si O O Si O Si O Si O O O Si O Si Si O Si Si O O O O Si O O O O O Si O O O O O Si Si Si Si O O O O O O O O Si O O Si Si Si O O Si O Si O O Hf O Hf Hf Hf Hf O Hf O Hf Hf O O Hf O Hf O Hf O Hf O O Hf O O O Hf O Hf O O O O O O O O O O Hf O O O O O O O O O O O Hf Hf Hf O Hf O O Hf O O O O Hf O Hf O Hf O O O Ge O O Lu O O Lu Ge Lu O Lu O O O O Lu O Lu O O O", "tags": "010100001001101001000101011101000010001111011110110101011011111010010011112211221221121212112222111112212221122121222111122212211112121112222121111111111111111111111", "positions_angstrom": [[2.121, 7.28, 5.279], [6.534, 9.245, 9.852], [10.264, 1.556, 8.014], [2.027, 0.98, 12.022], [2.691, 8.242, 7.768], [8.355, 8.876, 6.834], [4.831, 10.38, 6.163], [0.05, 10.174, 6.053], [5.597, 2.34, 11.611], [6.27, 8.581, 8.401], [0.687, 0.964, 6.79], [2.596, 9.014, 11.095], [1.47, 2.544, 9.938], [10.127, 7.461, 5.65], [1.295, 8.114, 11.273], [0.096, 8.623, 8.066], [5.405, 4.219, 6.429], [6.15, 5.059, 9.886], [1.073, 3.748, 7.619], [0.381, 2.865, 8.773], [3.674, 9.359, 5.584], [8.396, 3.436, 10.43], [3.021, 3.514, 5.756], [2.117, 2.657, 15.015], [0.8, 4.905, 5.295], [7.889, 2.919, 15.901], [8.438, 4.46, 11.71], [5.689, 0.578, 15.521], [0.868, 6.426, 5.863], [7.043, 3.738, 9.571], [1.425, 3.586, 6.044], [3.498, 0.993, 8.385], [4.831, 1.484, 5.689], [4.603, 10.494, 7.755], [6.416, 0.385, 9.99], [6.742, 6.724, 6.672], [9.913, 8.779, 6.604], [4.023, 2.496, 7.987], [3.527, 0.694, 9.978], [3.163, 3.308, 11.895], [6.952, 6.456, 12.746], [9.295, 6.976, 11.612], [6.857, 8.356, 6.916], [5.15, 4.841, 11.134], [5.054, 4.067, 13.642], [9.674, 3.653, 9.49], [7.24, 6.212, 10.205], [1.055, 6.288, 7.481], [4.741, 3.608, 12.098], [8.011, 6.02, 11.613], [1.317, 7.613, 8.371], [9.048, 8.603, 11.578], [0.813, 2.128, 5.64], [10.551, 9.155, 11.35], [2.126, 0.716, 7.533], [4.102, 10.308, 12.731], [4.324, 1.297, 15.165], [6.137, 9.443, 5.92], [8.235, 1.958, 11.03], [1.296, 7.203, 9.935], [3.22, 10.454, 11.387], [0.578, 3.1, 12.429], [1.377, 7.259, 12.67], [5.452, 5.758, 7.042], [6.775, 1.261, 11.314], [3.242, 7.932, 6.251], [4.287, 6.706, 6.435], [5.502, 8.625, 10.885], [4.372, 2.923, 6.444], [5.309, 5.519, 8.649], [1.768, 2.562, 11.531], [8.09, 8.978, 10.344], [9.093, 2.368, 14.939], [6.768, 8.456, 16.618], [3.163, 3.216, 21.42], [4.914, 4.63, 21.906], [6.063, 5.728, 14.394], [10.048, 3.451, 19.046], [4.913, 9.878, 21.919], [6.668, 5.742, 21.625], [5.3, 5.83, 17.964], [10.162, 3.213, 21.424], [1.413, 4.628, 21.906], [3.119, 8.195, 19.386], [4.906, 2.119, 19.955], [3.163, 0.49, 21.623], [10.445, 8.478, 19.308], [4.912, 8.504, 23.391], [3.468, 7.395, 15.609], [8.41, 3.255, 23.378], [4.877, 0.711, 18.626], [5.063, 4.542, 19.744], [10.164, 1.962, 23.007], [3.163, 8.464, 21.436], [4.91, 3.258, 23.376], [1.414, 9.876, 21.919], [6.934, 1.132, 18.831], [1.44, 6.962, 19.76], [10.252, 1.582, 18.853], [1.375, 5.853, 18.104], [8.749, 9.631, 19.536], [8.415, 4.628, 21.909], [1.413, 6.062, 23.436], [10.645, 9.695, 17.498], [4.914, 0.819, 23.436], [6.661, 3.218, 21.422], [6.661, 8.466, 21.436], [1.396, 4.225, 19.627], [7.142, 6.708, 17.735], [1.414, 0.818, 23.437], [1.416, 3.257, 23.376], [8.331, 2.72, 17.463], [3.164, 7.209, 23.015], [3.421, 1.965, 17.856], [8.419, 6.062, 23.439], [10.163, 0.485, 21.628], [6.666, 0.491, 21.625], [9.952, 5.476, 14.37], [8.453, 8.97, 13.021], [4.504, 6.887, 19.373], [1.515, 9.594, 19.778], [10.165, 5.74, 21.621], [10.162, 8.462, 21.434], [4.914, 6.063, 23.435], [6.655, 3.122, 19.266], [8.412, 9.876, 21.921], [6.664, 1.966, 23.006], [7.354, 7.186, 15.252], [3.388, 3.383, 19.309], [8.332, 4.229, 19.719], [5.714, 3.695, 17.558], [3.164, 1.967, 23.005], [8.256, 9.944, 16.446], [3.162, 5.742, 21.62], [10.453, 4.515, 17.31], [5.581, 10.361, 16.968], [8.782, 0.497, 18.114], [8.414, 0.817, 23.441], [10.165, 7.208, 23.015], [1.414, 8.504, 23.391], [6.665, 7.211, 23.016], [10.099, 6.998, 17.95], [8.409, 8.502, 23.392], [4.531, 9.674, 19.681], [0.659, 6.705, 14.154], [4.778, 7.357, 14.067], [3.132, 4.717, 17.756], [8.927, 6.067, 16.404], [6.287, 9.76, 14.797], [10.745, 0.118, 14.705], [8.469, 0.204, 14.288], [0.619, 9.353, 15.865], [2.499, 0.673, 14.217], [7.5, 4.454, 15.511], [10.804, 3.494, 14.421], [2.429, 7.474, 17.464], [4.913, 7.854, 16.935], [4.672, 5.538, 15.924], [6.966, 0.439, 12.669], [5.972, 8.784, 12.869], [6.799, 1.762, 15.477], [3.863, 3.376, 16.028], [2.365, 9.197, 15.357], [2.012, 6.052, 15.077], [10.358, 7.853, 15.271]]}, "run_times": ["melt and quench of 2 cells with the learned potential PET-MAD, 64 runs (165 atoms): 2,014 to 6,081 s each on 4 vCPUs (AMD EPYC, Intel Xeon).", "r²SCAN relaxation, 128 runs (165 atoms): 111 to 1,196 s each on 16 vCPUs (AMD EPYC, Intel Xeon).", "HSE06 single point, 4 runs (165 atoms): 721 to 975 s each on 16 vCPUs (AMD EPYC, Intel Xeon)."]}